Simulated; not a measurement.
{"formula": "Sc5InAl2", "space_group": "I4/mcm", "property": "relaxed structure and formation energy", "method": {"name": "r²SCAN", "program": "dft", "known_error": "On alloys and other crystals with few anions or none in our tests, it missed measured formation enthalpies by 0.05 eV per atom and volumes by 1.5% on average. Its competing phases and elements may have used any of our builds. Put on one zero, their energies agreed within 0.13 meV per atom in nine of ten, but about one magnetic run in fifty ended in another state."}, "notes": ["A learned potential took the relaxation's first steps, and DFT finished it. No distortion of lower symmetry was looked for, except any that an order of spins or orbitals brings, so the crystal may be unstable against one.", "The hull is built from a list of measured and predicted phases of these elements, in the same method. Most of those were relaxed by a learned potential and then loosely by DFT, which in a few left the potential's cell as it was.", "In our tests the cohesive energies of 22 transition metals missed by 0.4 eV per atom on average, and a compound carries its elements' errors in proportion.", "The states at the Fermi level are averaged over about 0.1 eV.", "A label such as Sc1 counts that element's sites, in the structure's order.", "The formation energy is relative to hcp Sc (ferromagnetic in r²SCAN, unlike the real metal; the moments lower that metal by about 40 meV per Sc atom), tetragonal In and fcc Al.", "Our list of phases has no other structure of this formula, so none was compared."], "caution": "Some of these results are doubtful; see the notes after them.", "structure": {"cell": {"a": 7.456, "c": 12.936}, "sites": [["Sc", "4c", 0, 0, 0], ["Sc", "16l", 0.1638, 0.6638, 0.1468], ["In", "4a", 0, 0, 0.25], ["Al", "8h", 0.372, 0.872, 0]], "relaxed_in": "r²SCAN", "before_relaxation": {"source": "a calculated one from the Alexandria database", "space_group": "I4/mcm", "cell": {"a": 7.637, "c": 12.164}, "sites": [["Sc", "4c", 0, 0, 0], ["Sc", "16l", 0.1559, 0.6559, 0.1509], ["In", "4a", 0, 0, 0.25], ["Al", "8h", 0.3621, 0.8621, 0]]}}, "values": {"formation_energy_eV_per_atom": -0.393, "energy_above_hull_meV_per_atom": 46, "cohesive_energy_eV_per_atom": 4.11, "band_gap_eV": 0.0, "states_at_fermi_level_per_eV_per_atom": 0.71, "unenhanced_sommerfeld_coefficient_mJ_per_K2_per_mol_of_atoms": 1.67, "density_g_per_cm3": 3.64, "volume_Å3_per_atom": 22.47, "magnetic_order": "ferromagnetic", "kind_of_order_is_decided_in_this_method": false, "net_moment_μB_per_formula_unit": 1.14, "dimensions_of_bonding": 3, "is_polar": false, "nearest_neighbours_Å": {"Al–Al": 2.7, "Sc–Al": 2.9, "Sc–In": 3.09}, "neighbours": {"Sc1": "4 Al at 2.93 Å, 2 In at 3.23 Å and 8 Sc at 3.37 Å", "Sc2": "3 Al at 2.90 Å, 2 In at 3.09 Å and 6 Sc at 3.23 to 3.62 Å", "In": "10 Sc (8 at 3.09 and 2 at 3.23 Å)", "Al": "1 Al at 2.70 Å and 8 Sc (6 at 2.90 and 2 at 2.93 Å)"}, "lowest_mixture_of_other_formulas": [{"formula": "Sc2Al", "space_group": "P6_3/mmc", "share_of_atoms": 0.375, "formation_energy_eV_per_atom": -0.376, "structure_is_from": "the Materials Project"}, {"formula": "Sc2In", "space_group": "P6_3/mmc", "share_of_atoms": 0.375, "formation_energy_eV_per_atom": -0.477, "structure_is_from": "the Materials Project"}, {"formula": "ScAl", "space_group": "Pbam", "share_of_atoms": 0.25, "formation_energy_eV_per_atom": -0.479, "structure_is_from": "OQMD"}], "energy_above_that_mixture_meV_per_atom": 46}, "notes_on_the_results": {"notes": ["The magnetic order is undecided, since a rougher run with opposed spins, which are slight within the atomic spheres, ended near or below parallel spins and wasn't followed up. DFT often gives a metal weak moments that the real one lacks, so this one's may not be real."]}, "run_times": {"relaxation_and_ground_state": ["The learned potential PET-MAD, first guess at the structure, which DFT may not use (16 atoms): 9 s on 4 vCPUs (AMD EPYC).", "r²SCAN single point, 3 runs (16 atoms): from 10 s (147 k-points, light settings) to 22 s (3×3×3 k-mesh, spin-polarised) on 4 vCPUs (AMD EPYC), summing to 50 s.", "r²SCAN single point, 9 runs (spin-polarised): from 12 s to 36 s (both of those: 16 atoms, 147 k-points, light settings) on 16 vCPUs (AMD EPYC), summing to 3.2 min.", "r²SCAN relaxation, 2 runs (16 atoms, 5×5×5 k-mesh): 15 s (spin-polarised, 5 steps) and 15 s (8 steps) on 16 vCPUs (AMD EPYC).", "r²SCAN single point with band energies (16 atoms, 245 k-points, bands at 70 k-points, spin-polarised): 39 s on 16 vCPUs (AMD EPYC).", "Together these used 74 vCPU-minutes."]}}